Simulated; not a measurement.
{"formula": "Mn3Si", "space_group": "Fm-3m", "property": "orbital make-up of the electronic states", "method": {"name": "r²SCAN, with Löwdin's projections of the states", "program": "our DFT code", "known_error": "In our tests on 61 crystals, our DFT code and VASP agreed within 0.05 eV on a centre and 1 point on a share nine times in ten, but another choice of orbitals often changes a share by 10 to 60% of itself, and typically moves a centre by 0.1 eV, or by 0.3 for an early metal's d and 0.7 for a metal's p."}, "notes": ["Our DFT code projects the states on free atoms' orbitals, made orthogonal by Löwdin's method, and our own script averages over energy, so counts and shares are approximate.", "A shell's centre is the mean energy of the middle 80% of its filled states, over all its element's atoms, and its marks are the means around their 10% and 90% points. Its count includes its share of the bonds, so a formally empty shell has one too.", "Energies are from the Fermi level, and states are counted down to −12 eV, or −17 for Si 3p. A shell may have gaps between its marks, so its centre is a mean and needn't be a level. Weight in a distant band can pull a mark far out, and the centre too.", "Densities of states are of both spins, and are converged to about 5%, except beside narrow peaks and in dips. Those at the Fermi level are averaged over about 0.1 eV, so beside a steep edge they take in its tail.", "The rest of the states lies in shells that aren't named, such as most elements' outer s, or in no orbital, as between the atoms. Most metals' empty p shells aren't projected on, so their neighbours' counts and shares take in part of that weight.", "The remaining notes are on the crystal's structure and ground state.", "A real form can lie above another if it is made at high pressure or temperature. DFT can also misrank two forms, as r²SCAN puts rutile above anatase, and hcp Co above bcc.", "r²SCAN can give a metal moments that are too large, or that the real one lacks, and can choose the wrong order.", "r²SCAN's large moments on Mn made several metals' volumes over 5% too large in our tests."], "caution": "The crystal's structure or ground state is in some doubt; see the notes after the results.", "structure": {"cell": {"a": 5.645}, "sites": [["Mn", "4a", 0, 0, 0], ["Mn", "8c", 0.25, 0.25, 0.25], ["Si", "4b", 0.5, 0.5, 0.5]], "relaxed_in": "r²SCAN", "starting_structure": "a measured one from the Crystallography Open Database"}, "values": {"filled_shells": {"Mn 3d": {"electrons_per_atom": 5.9, "centre_eV": -2.58, "lower_mark_eV": -5.0, "upper_mark_eV": -0.8}, "Si 3p": {"electrons_per_atom": 3.2, "centre_eV": -4.72, "lower_mark_eV": -6.7, "upper_mark_eV": -1.9}}, "states_at_the_fermi_level_per_eV_per_atom": 0.52, "mean_states_per_eV_per_atom_in_ranges_from_the_fermi_level": {"−1.5 to 0 eV": 0.78, "−0.3 to 0 eV": 0.47, "0 to 0.3 eV": 0.62, "0 to 1.5 eV": 1.05}, "shares_at_the_fermi_level_percent": {"Mn 3d": 92, "Si 3p": 2, "the rest": 7}, "states_at_the_fermi_level_per_eV_per_atom_of_its_element": {"Mn 3d": 0.64, "Si 3p": 0.031}}, "ground_state": {"method": "r²SCAN", "program": "our DFT code", "energy_above_hull_meV_per_atom": 80, "magnetic_order": "ferrimagnetic"}, "notes_on_the_results": {"notes": ["Within 1.5 eV of the Fermi level the density of states, per eV and atom and averaged over about 0.1 eV, is highest (2.04) at +1.20 eV. It stays above half of that from +0.73 to +1.43 eV. Within 1.5 eV of the Fermi level it is lowest (0.45) at −0.20 eV.", "The remaining notes are on the crystal's structure and ground state.", "The crystal lies 80 meV per atom above another structure of this formula, one from our own calculations in space group I4/mmm."]}, "run_times": {"this_property": ["Our DFT code, r²SCAN single point with density of states (4 atoms, 11×11×11 k-mesh, 20×20×20 k-mesh for the density of states, spin-polarised): 28 s on 4 vCPUs (Intel Xeon)."]}}